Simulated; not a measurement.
{"formula": "CsScSnCl6", "space_group": "P312", "property": "spin–orbit splittings at the band edges", "method": {"name": "r²SCAN with spin–orbit coupling", "program": "dft", "known_error": "In our tests on 11 semiconductors with no atom heavier than tellurium, r²SCAN's split-off energies were typically 5% under the measured ones (in Carrier and Wei, arXiv:cond-mat/0403409), while its gaps are usually too narrow, and its spin splittings have had only one test against measurement (Sakano et al., arXiv:1205.3005)."}, "notes": ["The bands, and so the gap, were made self-consistent with spin–orbit coupling, with no atom moved.", "Coordinates of k are in the reciprocal axes of the conventional cell.", "The remaining notes are on the crystal's structure and ground state.", "The gap of a halide in r²SCAN+rVV10 is typically 25 to 35% too narrow, by our tests."], "structure": {"cell": {"a": 7.008, "c": 7.375}, "sites": [["Cs", "1a", 0, 0, 0], ["Sc", "1d", "1/3", "2/3", 0.5], ["Sn", "1f", "2/3", "1/3", 0.5], ["Cl", "6l", 0.0347, 0.3881, 0.3019]], "relaxed_in": "r²SCAN+rVV10", "starting_structure": "a calculated one from the Alexandria database"}, "values": {"r²SCAN_gap_without_the_coupling_eV": 3.27, "r²SCAN_gap_with_the_coupling_eV": 3.24, "valence_top_at": "near k = (0.67, −0.33, 0.33)", "conduction_bottom_at": "near k = (0.33, −0.17, 0.08)", "valence_spin_splitting_meV": 21, "conduction_spin_splitting_meV": 21}, "ground_state": {"method": "r²SCAN+rVV10", "program": "dft", "energy_above_hull_meV_per_atom": 60, "magnetic_order": "none"}, "notes_on_the_results": {"notes": ["Without the coupling, neither edge is a threefold level that lies clear of the other bands, so no split-off energy is given.", "Spins at the valence edge: the band's two branches lie 21 meV apart, with their spins along [0 0 1]. The edge is a valley away from the k-points at which time reversal makes them meet, so it has no linear coefficient. Of such points the band comes nearest to the edge at L, 38 meV lower, near which its branches part by 2αk, with α of 0.06 eV Å roughly along [0 1 0], under 0.05 along [2 1 0], and next to nothing at right angles to both.", "Spins at the conduction edge: the band's two branches lie 21 meV apart. The edge is a valley away from the k-points at which time reversal makes them meet, so it has no linear coefficient."]}, "run_times": {"this_property": ["r²SCAN single point, 2 runs (9 atoms): 5 s (48 k-points) and 9 s (150 k-points) on 4 vCPUs (AMD EPYC).", "r²SCAN single point with band energies, 2 runs (9 atoms, 48 k-points): 15 s (bands at 25 k-points) and 18 s (bands at 35 k-points) on 4 vCPUs (Intel Xeon).", "r²SCAN+SOC single point with band energies (9 atoms, 48 k-points, with a search for the band edges over many further k-points): 14 s on 16 vCPUs (AMD EPYC).", "Together these used 6.9 vCPU-minutes."]}}